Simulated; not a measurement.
{"material": "amorphous Si₆₁Al₂₇B₁₂ oxynitride with 14% N", "family": "silicate glasses and oxynitrides", "design": {"base": "Si", "second": "B", "second_percent": 12, "third": "Al", "third_percent": 27, "fourth": null, "fourth_percent": 0, "nitrogen": 14}, "nominal_atomic_percent": {"Al": 10.05, "B": 4.47, "N": 8.79, "O": 53.99, "Si": 22.7}, "method": "The learned potential PET-MAD-S 1.6 cooled 6 melts of about 100 atoms (starting temperature 4300 to 4500 K) at 120 K/ps, with its pressure corrected to DFT's, to 45% of their starting temperature, and then to 300 K in a few ps. r²SCAN+rVV10 then relaxed each glass's atoms and volume at 0 K. Springs kept the hot anions from pairing. So fast a quench leaves more disorder than a real glass has, and the composition may really crystallise or unmix. VASP then calculated the cells in r²SCAN+rVV10 at one k-point, without spin. A cell counts as relaxed if no force is over 0.15 eV/Å. A learned potential proposes how the ions follow a strain or a field, and directions in which it slides are pinned. That can leave one cell's modulus a fifth too high. The moduli are Voigt's averages, an upper bound. Neighbours are counted within 1.32 times the cation's usual distance to its three nearest anions, and their means are over the cations. The mean bond length averages each kind of bond's median. The formation energy is from the elements' crystals and molecules, whose runs had their own cutoff and k-meshes, with no correction. The electrons' responses are plain r²SCAN's. The spectrum is of independent electrons on a finer mesh, with the empty bands raised by HSE06's shift. Tauc's line is fitted where α is 30,000 to 200,000 per cm, and no gap is given where it ends well below the cells' lowest transitions. The index is at 633 nm, from ε∞ in a finite field, with that spectrum's dispersion.", "check_against_measurements": {"summary": "Against measurements on dense films and bulk glasses of oxides and oxynitrides, this method's mean error, and its root-mean-square error in a change, were: density 1% low and 5% (45 cases); Young's modulus 18% low and 21% (29 cases); index 1% high and 3% (34 cases); dielectric constant κ 3% low and 37% (76 cases); Tauc gap 13% low and 23% (31 cases, and 1 with no value). Over amorphous materials of all sorts, they were 1% high and 2% for 50 bond lengths, and 1% high and 13% for 53 coordination numbers. No formation energy or thermal conductivity was compared.", "properties": {"density": {"bar": "met", "least_change_taken_as_resolved": "12%"}, "Young's modulus": {"bar": "missed, with an error in a change of 21% (23% among films), against a bar of 11% and 64% for predicting no change", "least_change_taken_as_resolved": "26%"}, "refractive index": {"bar": "missed, with an error in a change of 4.1% among films, against a bar of 3.5% and 19% for predicting no change", "least_change_taken_as_resolved": "7%"}, "dielectric constant κ": {"bar": "missed, with an error in a change of 37% (45% among films), against a bar of 15% and 90% for predicting no change", "least_change_taken_as_resolved": "57%"}, "Tauc gap": {"bar": "missed, with an error in a change of 23%, against a bar of 9% and 39% for predicting no change", "least_change_taken_as_resolved": "26%"}, "mean bond length": {"bar": "missed, with an error in a change of 2.7% among films, against a bar of 2% and 22% for predicting no change", "least_change_taken_as_resolved": "4%"}, "mean coordination number": {"bar": "missed, with an error in a change of 13% (15% among films), against a bar of 10% and 69% for predicting no change", "least_change_taken_as_resolved": "17%"}}}, "caution": "Some of these results are doubtful; see the notes after them.", "density_g_per_cm3": {"mean": 2.409, "standard_error": 0.033, "cells": 6}, "youngs_modulus_gpa": {"mean": 87.088, "standard_error": 4.015, "cells": 6}, "refractive_index": {"mean": 1.572, "standard_error": 0.012, "cells": 4}, "static_dielectric_constant": {"mean": 4.962, "standard_error": 0.162, "cells": 4}, "tauc_gap_ev": {"mean": 6.165, "standard_error": 0.12, "cells": 4}, "mean_coordination": {"mean": 3.888, "standard_error": 0.021, "cells": 6}, "mean_bond_length_angstrom": {"mean": 1.658, "standard_error": 0.005, "cells": 6}, "formation_energy_ev_per_atom": {"mean": -2.639, "standard_error": 0.01, "cells": 6}, "reuss_lower_bound_on_youngs_modulus_gpa": 80.851, "neighbours": {"Al": {"N": {"number": 0.667, "median_distance_angstrom": 1.862}, "O": {"number": 3.433, "median_distance_angstrom": 1.773}}, "B": {"N": {"number": 0.63, "median_distance_angstrom": 1.425}, "O": {"number": 2.296, "median_distance_angstrom": 1.37}}, "N": {"Al": {"number": 0.755, "median_distance_angstrom": 1.862}, "B": {"number": 0.321, "median_distance_angstrom": 1.425}, "Si": {"number": 1.887, "median_distance_angstrom": 1.715}}, "O": {"Al": {"number": 0.634, "median_distance_angstrom": 1.773}, "B": {"number": 0.191, "median_distance_angstrom": 1.37}, "Si": {"number": 1.372, "median_distance_angstrom": 1.622}}, "Si": {"N": {"number": 0.73, "median_distance_angstrom": 1.715}, "O": {"number": 3.255, "median_distance_angstrom": 1.622}}}, "spectrum": {"note": "Near and below the gap it includes the defect states that so fast a quench leaves.", "photon_energy_ev": [5.2, 5.7, 6.2, 6.7, 7.2, 7.7, 8.2, 8.7, 9.2], "epsilon_2": [0.002, 0.012, 0.036, 0.091, 0.206, 0.386, 0.659, 0.955, 1.243]}, "notes_on_the_results": {"known_limit": "Over the 6 cells of amorphous Si₆₁Al₂₇B₁₂ oxynitride with 14% N, 2 of the 27 B atoms have only two neighbours. The learned potential's fast quench often leaves such atoms, so boron's coordination here, and the properties that depend on it, needn't be a real glass's.", "remarks": ["HSE06's highest filled and lowest empty levels at Γ, which may be a defect's, lie 5.53, 5.49, 4.47, 5.00 eV apart in the cells. It puts the six levels on each side of the gap 1.02 eV further apart, on average, than r²SCAN does.", "Tauc's line is fitted to the cells' mean r²SCAN spectrum of independent electrons, raised by that much, where α is 30,000 to 200,000 cm⁻¹. α first reaches 10,000 cm⁻¹ at 6.35 eV and 100,000 cm⁻¹ at 7.90 eV.", "The cells' own indices are 1.543, 1.597, 1.587, 1.560, and those cells' mean density is 2.422 g/cm³."]}, "run_times": ["melt and quench on the learned potential PET-MAD-S 1.6 (with VASP's single points, to correct its pressure), 6 runs (97 to 102 atoms): 3,360 to 5,995 s each on 4 vCPUs (AMD EPYC, Intel Xeon).", "r²SCAN+rVV10 relaxation in VASP, 6 runs (97 to 102 atoms): 302 to 602 s each on 16 vCPUs (AMD EPYC, Intel Xeon).", "r²SCAN response to a field in VASP, 4 runs (102 atoms): 932 to 1,718 s each on 16 vCPUs (AMD EPYC, Intel Xeon).", "r²SCAN+rVV10 force constants in VASP, 4 runs (102 atoms): 428 to 702 s each on 16 vCPUs (AMD EPYC).", "r²SCAN+rVV10 elastic constants in VASP, 6 runs (97 to 102 atoms): 608 to 1,019 s each on 16 vCPUs (AMD EPYC, Intel Xeon).", "HSE06 levels in VASP, 4 runs (102 atoms): 93 to 170 s each on 16 vCPUs (AMD EPYC, Intel Xeon).", "r²SCAN optical spectrum in VASP, 4 runs (102 atoms): 369 to 599 s each on 16 vCPUs (AMD EPYC).", "r²SCAN response to a field in VASP (again, by damped steps, as the Born charges had missed their sum rule) (102 atoms): 1,376 s on 16 vCPUs (AMD EPYC)."]}